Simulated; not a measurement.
{"formula": "Li6CuB4O10", "space_group": "P-1", "property": "relaxed structure and formation energy", "method": {"name": "r²SCAN", "program": "dft", "known_error": "On oxides and halides in our tests, it missed measured formation enthalpies by 0.07 eV per atom and volumes by 1% on average. Its competing phases and elements may have used any of our builds. Put on one zero, their energies agreed within 0.13 meV per atom in nine of ten, but about one magnetic run in fifty ended in another state."}, "notes": ["A learned potential took the relaxation's first steps, and DFT finished it. No distortion of lower symmetry was looked for, except any that an order of spins or orbitals brings, so the crystal may be unstable against one.", "The hull is built from a list of measured and predicted phases of these elements, in the same method. Most of those were relaxed by a learned potential and then loosely by DFT, which in a few left the potential's cell as it was.", "In our tests the cohesive energies of 22 transition metals missed by 0.4 eV per atom on average, and a compound carries its elements' errors in proportion.", "A label such as Li1 counts that element's sites, in the structure's order.", "The formation energy is relative to bcc Li, fcc Cu, α-rhombohedral B and O₂ molecules.", "The relaxed crystal is itself among the listed phases, one from the Materials Project.", "r²SCAN can choose the wrong magnetic order, or give one to a crystal that really has none."], "caution": "Some of these results are doubtful; see the notes after them.", "structure": {"cell": {"a": 4.818, "b": 9.211, "c": 13.871, "alpha": 104.11, "beta": 96.32, "gamma": 94.51}, "sites": [["Li", "2i", 0.0462, 0.8043, 0.815], ["Li", "2i", 0.0648, 0.3784, 0.0323], ["Li", "2i", 0.0889, 0.0807, 0.8111], ["Li", "2i", 0.2116, 0.9398, 0.6318], ["Li", "2i", 0.3298, 0.1412, 0.4877], ["Li", "2i", 0.3685, 0.4326, 0.9135], ["Li", "2i", 0.3815, 0.1727, 0.3119], ["Li", "2i", 0.4419, 0.5715, 0.6041], ["Li", "2i", 0.4921, 0.4044, 0.197], ["Cu", "1a", 0, 0, 0], ["Cu", "2i", 0.2993, 0.3165, 0.6697], ["B", "2i", 0.0807, 0.4514, 0.3322], ["B", "2i", 0.1749, 0.6851, 0.4804], ["B", "2i", 0.2019, 0.6583, 0.1833], ["B", "2i", 0.2755, 0.894, 0.3313], ["B", "2i", 0.4129, 0.7744, 0.995], ["B", "2i", 0.4602, 0.9989, 0.1477], ["O", "2i", 0.0278, 0.5881, 0.0999], ["O", "2i", 0.057, 0.2541, 0.5463], ["O", "2i", 0.1159, 0.7848, 0.249], ["O", "2i", 0.1616, 0.8062, 0.9531], ["O", "2i", 0.1626, 0.0246, 0.3574], ["O", "2i", 0.1876, 0.5255, 0.6963], ["O", "2i", 0.1903, 0.0324, 0.1335], ["O", "2i", 0.22, 0.3415, 0.2812], ["O", "2i", 0.2387, 0.5442, 0.422], ["O", "2i", 0.3515, 0.9255, 0.773], ["O", "2i", 0.3613, 0.7505, 0.563], ["O", "2i", 0.4395, 0.1232, 0.9178], ["O", "2i", 0.4601, 0.615, 0.206], ["O", "2i", 0.4683, 0.1284, 0.6256], ["O", "2i", 0.4713, 0.3535, 0.0423]], "relaxed_in": "r²SCAN", "before_relaxation": {"source": "a calculated one from the Materials Project", "space_group": "P-1", "cell": {"a": 4.898, "b": 9.354, "c": 14.191, "alpha": 104.73, "beta": 97.08, "gamma": 93.98}, "sites": [["Li", "2i", 0.0416, 0.806, 0.8161], ["Li", "2i", 0.0657, 0.3766, 0.0307], ["Li", "2i", 0.0868, 0.0834, 0.8138], ["Li", "2i", 0.213, 0.9436, 0.6328], ["Li", "2i", 0.3364, 0.1425, 0.488], ["Li", "2i", 0.366, 0.4333, 0.9124], ["Li", "2i", 0.3848, 0.1744, 0.3137], ["Li", "2i", 0.4365, 0.5665, 0.6028], ["Li", "2i", 0.4949, 0.4028, 0.196], ["Cu", "1a", 0, 0, 0], ["Cu", "2i", 0.3019, 0.3176, 0.6697], ["B", "2i", 0.0807, 0.4519, 0.3313], ["B", "2i", 0.1701, 0.6839, 0.4802], ["B", "2i", 0.2034, 0.6587, 0.1836], ["B", "2i", 0.2759, 0.8932, 0.3312], ["B", "2i", 0.412, 0.775, 0.995], ["B", "2i", 0.46, 0.999, 0.1474], ["O", "2i", 0.0301, 0.589, 0.1001], ["O", "2i", 0.0648, 0.2569, 0.5453], ["O", "2i", 0.118, 0.7841, 0.249], ["O", "2i", 0.1609, 0.8054, 0.9531], ["O", "2i", 0.1653, 0.024, 0.3577], ["O", "2i", 0.1873, 0.5265, 0.6976], ["O", "2i", 0.1917, 0.0318, 0.1332], ["O", "2i", 0.221, 0.3429, 0.2811], ["O", "2i", 0.2363, 0.5451, 0.421], ["O", "2i", 0.3517, 0.9262, 0.7735], ["O", "2i", 0.3556, 0.7494, 0.5624], ["O", "2i", 0.44, 0.1225, 0.9183], ["O", "2i", 0.4615, 0.6148, 0.2054], ["O", "2i", 0.4693, 0.1289, 0.6246], ["O", "2i", 0.4725, 0.3523, 0.0419]]}}, "values": {"formation_energy_eV_per_atom": -2.332, "energy_above_hull_meV_per_atom": 13, "cohesive_energy_eV_per_atom": 5.5, "band_gap_eV": 1.64, "gap_is_direct": false, "least_direct_gap_eV": 2.35, "density_g_per_cm3": 2.6, "volume_Å3_per_atom": 9.36, "magnetic_order": "ferromagnetic", "kind_of_order_is_decided_in_this_method": false, "net_moment_μB_per_formula_unit": 1.0, "dimensions_of_bonding": 3, "is_polar": false, "nearest_neighbours_Å": {"B–O": 1.34, "Li–O": 1.87, "Cu–O": 1.9}, "neighbours": {"Li1, Li2 and Li6": "4 O at 1.89 to 2.11 Å [LiO₄, with angles of 87 to 127°]", "Li3": "5 O (4 at 1.93 to 2.06 and 1 at 2.44 Å)", "Li4 and Li9": "4 O at 1.87 to 2.08 Å [LiO₄, with angles of 86 to 131°; more O from 2.78 Å]", "Li5": "4 O at 1.87 to 2.01 Å [LiO₄, with angles of 86 to 144°]", "Li7": "5 O (4 at 1.91 to 1.96 and 1 at 2.53 Å) and 2 Li at 2.40 and 2.43 Å [distorted LiO₅ trigonal bipyramid]", "Li8": "5 O (4 at 1.93 to 2.10 and 1 at 2.55 Å) and 1 Li at 2.40 Å", "Cu1": "4 O (2 at 1.92 and 2 at 1.99 Å) [CuO₄ square]", "Cu2": "5 O (4 at 1.90 to 2.00 and 1 at 2.62 Å) [1 more O at 3.03 Å]", "B1, B2, B3, B4, B5 and B6": "3 O at 1.34 to 1.43 Å", "O1": "1 B at 1.34 Å and 3 Li (1 at 1.89, 1 at 1.94 and 1 at 1.96 Å)", "O2": "1 B at 1.34 Å, 1 Li at 1.87 Å and 1 Cu at 1.90 Å", "O3": "2 B at 1.41 and 1.43 Å (130° apart), 1 Li at 1.93 Å and 1 Cu at 2.62 Å", "O4, O6, O13 and O14": "1 B at 1.36 to 1.37 Å, 2 Li at 1.90 to 2.08 Å and 1 Cu at 1.90 to 2.00 Å", "O5": "1 B at 1.34 Å and 4 Li (3 at 1.87 to 1.93 and 1 at 2.44 Å)", "O7": "1 B at 1.36 Å, 1 Cu at 1.92 Å and 3 Li (1 at 1.97, 1 at 2.00 and 1 at 2.53 Å)", "O8, O10, O11 and O15": "1 B at 1.35 to 1.36 Å and 4 Li at 1.91 to 2.11 Å", "O9": "2 B at 1.43 Å (128° apart) and 2 Li at 1.96 and 2.55 Å", "O12": "2 B at 1.42 Å (128° apart) and 1 Li at 2.06 Å"}, "shortest_distances_of_other_pairs_Å": {"Li–B": 2.4, "Li–Cu": 2.67, "Cu–B": 2.85}, "lowest_mixture_of_other_formulas": [{"formula": "LiBO2", "space_group": "I-42d", "share_of_atoms": 0.571, "formation_energy_eV_per_atom": -2.562, "structure_is_from": "the Materials Project"}, {"formula": "Li3BO3", "space_group": "P2_1/c", "share_of_atoms": 0.333, "formation_energy_eV_per_atom": -2.42, "structure_is_from": "the Materials Project"}, {"formula": "CuO", "space_group": "C2/c", "share_of_atoms": 0.095, "formation_energy_eV_per_atom": -0.771, "structure_is_from": "the Materials Project"}], "energy_above_that_mixture_meV_per_atom": 13}, "measured": ["Measured on Li6CuB4O10 (P1): volume 9.40 Å³/atom (153 K, diffraction)."], "notes_on_the_results": {"notes": ["Another state ties with parallel spins, which are shown by convention.", "The lowest orders that were compared lie within 1 meV per magnetic atom of each other, so in this method the crystal would order only below about 10 K, if at all, unless other pairs of spins couple more strongly.", "Through its 4 to 5 O, each Li shares edges with 1 to 5 Li, 0 to 1 Cu and 0 to 2 B, and corners with 2 to 6 Li (Li–O–Li 89 to 169°), 0 to 2 Cu and 3 to 4 B. Through its 4 O, Cu1 shares edges with 2 Li, and corners with 6 Li and 4 B. Through its 5 O, Cu2 shares edges with 2 Li, and corners with 4 Li and 6 B. Through its 3 O, each B shares edges with 0 to 2 Li, and corners with 4 to 7 Li, 1 to 2 Cu and 1 B (B–O–B 128 to 130°).", "Another structure of this formula, one from the Materials Project in space group P-1 too, lies 2 meV per atom below the crystal, which counts as a tie, and has nearly the same volume.", "The magnetic order is undecided, since the lowest states are too close to rank with confidence.", "The band gap runs from the top of the valence bands at the zone-boundary point k = (0, 0.5, −0.5) in the majority spin to the bottom of the conduction bands at Γ in the other. The least direct gap within one spin lies at the zone-boundary point k = (0.5, −0.5, 0). Here k is in the reciprocal axes of the conventional cell.", "Without a U, the gap in r²SCAN of a compound with moments on an open d shell can be several times too narrow."]}, "run_times": {"relaxation_and_ground_state": ["The learned potential PET-MAD, first guess at the structure, which DFT may not use (63 atoms): 32 s on 4 vCPUs (AMD EPYC).", "r²SCAN single point, 27 runs: from 10 s (63 atoms, 16 k-points, light settings) to 2.6 min (126 atoms, 48 k-points, spin-polarised) on 16 vCPUs, summing to 15 min.", "r²SCAN relaxation (63 atoms, 20 k-points, spin-polarised, 6 steps): 29 s on 16 vCPUs (AMD EPYC).", "r²SCAN single point with band energies, 3 runs (63 atoms, 96 k-points, spin-polarised): from 78 s (bands at 15 k-points) to 1.9 min (bands at 51 k-points) on 16 vCPUs (AMD EPYC), summing to 5.0 min.", "Together these used 5.6 vCPU-hours."]}}